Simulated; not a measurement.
{"series": "Ions by the loss of NH2 from SnMe₄₋ₙ(NH2)ₙ, in the gas", "what_changes": "the number of Me ligands that NH2 replaces, n", "about": "These values are gathered from the members' own records, and the series may have further members that aren't given here. A pair of members is compared in the methods that have both. The methods disagree on it if two put it in opposite orders, each by more than any stated margin, and it's otherwise too close to tell if one is within that margin. Signs are counted likewise. A percentage is null where the mean size is within the margin. Agreement between methods doesn't show that they're right.", "quantities": [{"quantity": "the threshold at 0 K of dissociative attachment, with the electron on what is lost, in eV", "methods_and_checks": ["A threshold is the least energy that an electron has to bring for the parts at rest, with no barrier or resonance calculated, and a negative one means that the step gives out energy. Single points in PySCF, in a triple-zeta basis with diffuse functions (quadruple zeta for CCSD(T)), on ωB97X-D3(BJ) structures, with a shared spin–orbit shift and, unless the value is vertical, zero-point energy. A member may never have been made. Each ion has the lowest form that any start reached. Other isomers weren't searched for, and may lie lower. Thresholds of attachment aren't checked against measurements."], "members": [{"member": "e⁻ + SnMe3(NH2) → SnMe3 + NH2⁻", "ωB97M-V": 2.64, "PBE0-D3(BJ)": 2.64, "r²SCAN-D4": 2.54, "B2GP-PLYP-D3(BJ)": 2.63, "CCSD(T)": 2.63}, {"member": "e⁻ + SnMe2(NH2)2 → SnMe2(NH2) + NH2⁻", "ωB97M-V": 2.55, "PBE0-D3(BJ)": 2.54, "r²SCAN-D4": 2.41, "B2GP-PLYP-D3(BJ)": 2.53, "CCSD(T)": 2.56}, {"member": "e⁻ + SnMe(NH2)3 → SnMe(NH2)2 + NH2⁻", "ωB97M-V": 2.51, "PBE0-D3(BJ)": 2.48, "r²SCAN-D4": 2.33, "B2GP-PLYP-D3(BJ)": 2.48, "CCSD(T)": 2.52}, {"member": "e⁻ + Sn(NH2)4 → Sn(NH2)3 + NH2⁻", "ωB97M-V": 2.47, "PBE0-D3(BJ)": 2.42, "r²SCAN-D4": 2.25, "B2GP-PLYP-D3(BJ)": 2.44, "CCSD(T)": 2.49}], "agreement": {"margin": 0.05, "all methods": {"on_each_member's_sign": {"agree": 4, "disagree": 0}, "on_each_pair's_order": {"agree": 4, "disagree": 0, "too_close_to_tell": 2}}, "PBE0-D3(BJ) against ωB97M-V": {"on_each_member's_sign": {"agree": 4, "disagree": 0}, "on_each_pair's_order": {"agree": 4, "disagree": 0, "too_close_to_tell": 2}, "mean_difference": -0.0225, "mean_absolute_difference_as_percent_of_the_mean_size": 0.9, "mean_absolute_difference_in_changes_between_members_as_percent_of_their_mean_size": 30.9}, "r²SCAN-D4 against ωB97M-V": {"on_each_member's_sign": {"agree": 4, "disagree": 0}, "on_each_pair's_order": {"agree": 4, "disagree": 0, "too_close_to_tell": 2}, "mean_difference": -0.16, "mean_absolute_difference_as_percent_of_the_mean_size": 6.3, "mean_absolute_difference_in_changes_between_members_as_percent_of_their_mean_size": 72.7}, "B2GP-PLYP-D3(BJ) against ωB97M-V": {"on_each_member's_sign": {"agree": 4, "disagree": 0}, "on_each_pair's_order": {"agree": 4, "disagree": 0, "too_close_to_tell": 2}, "mean_difference": -0.0225, "mean_absolute_difference_as_percent_of_the_mean_size": 0.9, "mean_absolute_difference_in_changes_between_members_as_percent_of_their_mean_size": 12.7}, "CCSD(T) against ωB97M-V": {"on_each_member's_sign": {"agree": 4, "disagree": 0}, "on_each_pair's_order": {"agree": 4, "disagree": 0, "too_close_to_tell": 2}, "mean_difference": 0.0075, "mean_absolute_difference_as_percent_of_the_mean_size": 0.5, "mean_absolute_difference_in_changes_between_members_as_percent_of_their_mean_size": 16.4}}}, {"quantity": "the threshold at 0 K of dissociative ionisation, in eV", "methods_and_checks": ["A threshold is the least energy that an electron has to bring for the parts at rest, with no barrier or resonance calculated, and a negative one means that the step gives out energy. Single points in PySCF, in a triple-zeta basis with diffuse functions (quadruple zeta for CCSD(T)), on ωB97X-D3(BJ) structures, with a shared spin–orbit shift and, unless the value is vertical, zero-point energy. A member may never have been made. Each ion has the lowest form that any start reached. Other isomers weren't searched for, and may lie lower. The check that follows covers only the members that are marked as within it. On 16 measured thresholds of dissociative ionisation (of halomethanes, three hydrides and three carbonyls), ωB97M-V is off by a mean of 0.25 eV (2.1%), which passes the limit of 3% that was set beforehand, as do its trends."], "members": [{"member": "e⁻ + SnMe3(NH2) → SnMe3⁺ + NH2 + 2 e⁻", "ωB97M-V": 9.61, "PBE0-D3(BJ)": 9.48, "r²SCAN-D4": 9.47, "B2GP-PLYP-D3(BJ)": 9.56, "CCSD(T)": 9.71}, {"member": "e⁻ + SnMe2(NH2)2 → SnMe2(NH2)⁺ + NH2 + 2 e⁻", "ωB97M-V": 9.41, "PBE0-D3(BJ)": 9.27, "r²SCAN-D4": 9.23, "B2GP-PLYP-D3(BJ)": 9.33, "CCSD(T)": 9.48}, {"member": "e⁻ + SnMe(NH2)3 → SnMe(NH2)2⁺ + NH2 + 2 e⁻", "ωB97M-V": 9.46, "PBE0-D3(BJ)": 9.33, "r²SCAN-D4": 9.3, "B2GP-PLYP-D3(BJ)": 9.4, "CCSD(T)": 9.55}, {"member": "e⁻ + Sn(NH2)4 → Sn(NH2)3⁺ + NH2 + 2 e⁻", "note": "Sn(NH2)3⁺ keeps 2 imaginary modes, of up to 77i cm⁻¹, which pushing the atoms that way didn't remove.", "ωB97M-V": 9.7, "PBE0-D3(BJ)": 9.58, "r²SCAN-D4": 9.57, "B2GP-PLYP-D3(BJ)": 9.67, "CCSD(T)": 9.8}], "agreement": {"margin": 0.05, "all methods": {"on_each_member's_sign": {"agree": 4, "disagree": 0}, "on_each_pair's_order": {"agree": 5, "disagree": 0, "too_close_to_tell": 1}}, "PBE0-D3(BJ) against ωB97M-V": {"on_each_member's_sign": {"agree": 4, "disagree": 0}, "on_each_pair's_order": {"agree": 5, "disagree": 0, "too_close_to_tell": 1}, "mean_difference": -0.13, "mean_absolute_difference_as_percent_of_the_mean_size": 1.4, "mean_absolute_difference_in_changes_between_members_as_percent_of_their_mean_size": 5.9}, "r²SCAN-D4 against ωB97M-V": {"on_each_member's_sign": {"agree": 4, "disagree": 0}, "on_each_pair's_order": {"agree": 5, "disagree": 0, "too_close_to_tell": 1}, "mean_difference": -0.152, "mean_absolute_difference_as_percent_of_the_mean_size": 1.6, "mean_absolute_difference_in_changes_between_members_as_percent_of_their_mean_size": 16.7}, "B2GP-PLYP-D3(BJ) against ωB97M-V": {"on_each_member's_sign": {"agree": 4, "disagree": 0}, "on_each_pair's_order": {"agree": 5, "disagree": 0, "too_close_to_tell": 1}, "mean_difference": -0.055, "mean_absolute_difference_as_percent_of_the_mean_size": 0.6, "mean_absolute_difference_in_changes_between_members_as_percent_of_their_mean_size": 15.7}, "CCSD(T) against ωB97M-V": {"on_each_member's_sign": {"agree": 4, "disagree": 0}, "on_each_pair's_order": {"agree": 5, "disagree": 0, "too_close_to_tell": 1}, "mean_difference": 0.09, "mean_absolute_difference_as_percent_of_the_mean_size": 0.9, "mean_absolute_difference_in_changes_between_members_as_percent_of_their_mean_size": 9.8}}}, {"quantity": "the threshold at 0 K of dissociative attachment, with the electron on what remains, in eV", "methods_and_checks": ["A threshold is the least energy that an electron has to bring for the parts at rest, with no barrier or resonance calculated, and a negative one means that the step gives out energy. Single points in PySCF, in a triple-zeta basis with diffuse functions (quadruple zeta for CCSD(T)), on ωB97X-D3(BJ) structures, with a shared spin–orbit shift and, unless the value is vertical, zero-point energy. A member may never have been made. Each ion has the lowest form that any start reached. Other isomers weren't searched for, and may lie lower. Thresholds of attachment aren't checked against measurements."], "members": [{"member": "e⁻ + SnMe3(NH2) → SnMe3⁻ + NH2", "ωB97M-V": 1.75, "PBE0-D3(BJ)": 1.71, "r²SCAN-D4": 1.56, "B2GP-PLYP-D3(BJ)": 1.71, "CCSD(T)": 1.72}, {"member": "e⁻ + SnMe2(NH2)2 → SnMe2(NH2)⁻ + NH2", "ωB97M-V": 1.59, "PBE0-D3(BJ)": 1.56, "r²SCAN-D4": 1.41, "B2GP-PLYP-D3(BJ)": 1.55, "CCSD(T)": 1.57}, {"member": "e⁻ + SnMe(NH2)3 → SnMe(NH2)2⁻ + NH2", "ωB97M-V": 1.37, "PBE0-D3(BJ)": 1.34, "r²SCAN-D4": 1.19, "B2GP-PLYP-D3(BJ)": 1.32, "CCSD(T)": 1.36}, {"member": "e⁻ + Sn(NH2)4 → Sn(NH2)3⁻ + NH2", "ωB97M-V": 1.14, "PBE0-D3(BJ)": 1.1, "r²SCAN-D4": 0.94, "B2GP-PLYP-D3(BJ)": 1.09, "CCSD(T)": 1.13}], "agreement": {"margin": 0.05, "all methods": {"on_each_member's_sign": {"agree": 4, "disagree": 0}, "on_each_pair's_order": {"agree": 6, "disagree": 0}}, "PBE0-D3(BJ) against ωB97M-V": {"on_each_member's_sign": {"agree": 4, "disagree": 0}, "on_each_pair's_order": {"agree": 6, "disagree": 0}, "mean_difference": -0.035, "mean_absolute_difference_as_percent_of_the_mean_size": 2.4, "mean_absolute_difference_in_changes_between_members_as_percent_of_their_mean_size": 2.0}, "r²SCAN-D4 against ωB97M-V": {"on_each_member's_sign": {"agree": 4, "disagree": 0}, "on_each_pair's_order": {"agree": 6, "disagree": 0}, "mean_difference": -0.188, "mean_absolute_difference_as_percent_of_the_mean_size": 12.8, "mean_absolute_difference_in_changes_between_members_as_percent_of_their_mean_size": 3.4}, "B2GP-PLYP-D3(BJ) against ωB97M-V": {"on_each_member's_sign": {"agree": 4, "disagree": 0}, "on_each_pair's_order": {"agree": 6, "disagree": 0}, "mean_difference": -0.045, "mean_absolute_difference_as_percent_of_the_mean_size": 3.1, "mean_absolute_difference_in_changes_between_members_as_percent_of_their_mean_size": 2.0}, "CCSD(T) against ωB97M-V": {"on_each_member's_sign": {"agree": 4, "disagree": 0}, "on_each_pair's_order": {"agree": 6, "disagree": 0}, "mean_difference": -0.0175, "mean_absolute_difference_as_percent_of_the_mean_size": 1.2, "mean_absolute_difference_in_changes_between_members_as_percent_of_their_mean_size": 3.4}}}]}